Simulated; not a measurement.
{"formula": "Nb4Pd", "space_group": "C2/m", "property": "plasma frequency and Fermi velocity", "method": {"name": "r²SCAN", "program": "The DFT code and BoltzTraP2 26.3.1", "known_error": "In our tests on 28 metals, its plasma frequencies missed the measured ones by 13% in the median and were mostly too high, most of all in the magnets Fe and FeSn, at 1.7 and 2.6 times the measured."}, "notes": ["BoltzTraP2 interpolated the bands from 1796 irreducible k-points. The sums over the Fermi surface are at 300 K, without spin–orbit coupling. The plasma frequency is Drude's, unscreened. All electrons are taken to have one mean free path λ, which isn't calculated. Correlations that make electrons heavier are left out."], "caution": "The crystal's structure or ground state is in some doubt; see the notes after the results.", "structure": {"cell": {"a": 13.386, "b": 4.718, "c": 2.755, "beta": 96.92}, "sites": [["Nb", "4i", 0.2033, 0, 0.8128], ["Nb", "4i", 0.4017, 0, 0.5791], ["Pd", "2a", 0, 0, 0]], "relaxed_in": "r²SCAN", "starting_structure": "a calculated one from the Alexandria database"}, "values": {"plasma_frequency_eV": 4.59, "rms_fermi_velocity_1e5_m_per_s": 3.98, "resistivity_times_mean_free_path_1e-16_ohm_m2": 10.2, "lowest_plasma_frequency_eV": 4.07, "highest_plasma_frequency_eV": 4.93, "resistivity_times_mean_free_path_along_best_axis_1e-16_ohm_m2": 9.1, "resistivity_times_mean_free_path_along_worst_axis_1e-16_ohm_m2": 12.0}, "ground_state": {"method": "r²SCAN", "program": "dft", "energy_above_hull_meV_per_atom": 70, "magnetic_order": "none"}, "notes_on_the_results": {"notes": ["The plasma frequency is 4.93 eV at 27° from c, 4.72 at 22° from [101] and 4.07 along b, with a root mean square of 4.59. On their own k-mesh, these sums have 0.88 states per eV and atom at the Fermi level.", "The resistivity times λ is 9.10 × 10⁻¹⁶ Ω m² at 11° from c, 9.92 at 11° from the normal to the bc plane and 12.0 along b, with a harmonic mean of 10.2.", "The remaining notes are on the crystal's structure and ground state.", "Another structure of this formula, one from the Materials Project in space group Fmmm, lies 45 meV per atom below the crystal."]}, "run_times": {"this_property": ["r²SCAN single point with band energies, 3 runs (5 atoms, 540 k-points): from 10 s to 14 s (both of those: bands at 320 k-points) on 4 vCPUs, summing to 38 s.", "r²SCAN single point with band energies, 2 runs (5 atoms, 540 k-points): 7 s (bands at 651 k-points) and 67 s (bands at 1,796 k-points) on 16 vCPUs.", "BoltzTraP2, band interpolation and Boltzmann transport, 3 runs (5 atoms, 6 bands): from 4 s (237 irreducible k-points) to 16 s (1,796 irreducible k-points) on 4 vCPUs (AMD EPYC), summing to 27 s.", "Together these used 24 vCPU-minutes."]}}